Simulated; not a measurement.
{"material": "amorphous SiO₂/largely crystalline HfO₂ with an oxide layer of 75% Al and 25% Ac", "family": "dipole layers between amorphous silica and largely crystalline hafnia", "design": {"dopant": "Ac", "codopant": "Al", "share": 75}, "added_cations_1e14_per_cm2": {"Ac": 1.81, "Al": 5.44}, "method": "Learned potentials made this structure. NEP89 quenched the two films, and PET-MAD relaxed them, and then, with every mass set to 25 u, melted the middle of the stack at 5000 K, held it at 3200 K for 4.5 ps, cooled it to 1400 K in 9 ps and then to 100 K, and relaxed it. r²SCAN at 500 eV (PAW, Γ point, dipole correction) then relaxed it for up to 12 steps, towards 0.12 eV/Å. Atoms tagged 0 stayed where the potentials put them, and those tagged 2 moved as one body. The undoped stacks' and crystalline oxides' values were calculated beforehand in the DFT code, with the same PAW files. A threshold shift is the vacuum step of a blank, which is the same stack with a layer of HfO₂, less this stack's.", "check_against_measurements": "This method missed its check: for six elements, differences between mean shifts were 0.32 V off, where 0.25 was allowed and predicting no change gives 0.44. That supports a large change's direction, and not its size. The other quantities are unchecked. No measured shift was compared for Ac. Measured with Al alone, in other stacks: +40 mV for each 10¹⁴/cm² (Suarez-Segovia et al., IEEE Electron Device Letters), and +0.12 V for 0.56 nm of its oxide (Zheng et al., IEEE Transactions on Electron Devices, 2022).", "limits": "There is no silicon channel, gate metal or fixed charge, and the layer was put at the interface by hand. The potentials have no explicit long-range electrostatics. PET-MAD's energies favour large dipoles more than r²SCAN's do, so it probably exaggerates differences between layers. The slab's free faces can set its gap. The melt's height is fixed by an assumed volume for each oxide, which the added thickness mostly repeats.", "note": "This is one small glass. Its step scatters from glass to glass by 0.6 to 1.2 V, depending on the layer, so only the mean of many is a prediction. A state's shares are as the DFT code divides it among the atoms, and another division would give other shares.", "zero_of_the_shifts": "The blank only adds HfO₂ to HfO₂, which should shift nothing, yet its vacuum step lies 0.26 ± 0.05 V from that of the stack with no layer, for an unknown cause. So the zero of these shifts is unsure by about that much, and those from the blank were mostly more negative than the measured ones. This layer's mean shift is negative from the blank and positive from the stack with no layer, so the calculation doesn't show which way it moves a threshold.", "threshold_shift_of_all_cells_V": {"mean": -0.082, "standard_error": 0.082, "cells": 128, "mean_from_the_stack_with_no_layer": 0.183}, "r2SCAN": {"vacuum_step_hafnia_less_silica_eV": -2.092, "slab_gap_eV": 4.163, "highest_filled_state_shares": {"O": 0.95, "Si": 0.03, "Hf": 0.0, "Ac": 0.01, "Al": 0.0}, "lowest_empty_state_shares": {"O": 0.4, "Si": 0.0, "Hf": 0.59, "Ac": 0.0, "Al": 0.0}, "threshold_shift_V": 0.796, "largest_force_left_eV_per_angstrom": 0.114, "dopants": {"Ac": {"effective_coordination_number": 4.94, "oxygen_bond_angstrom": 2.541, "share_of_its_oxygens_on_Si": 0.55, "share_of_its_oxygens_on_Hf": 0.45}, "Al": {"effective_coordination_number": 4.21, "oxygen_bond_angstrom": 1.785, "share_of_its_oxygens_on_Si": 0.29, "share_of_its_oxygens_on_Hf": 0.67}}, "Si_O_Si_bridges": 43, "oxygens_on_one_Si": 10, "O_O_bonds": 0}, "structure_from_the_learned_potentials": {"cell_angstrom": [10.5, 10.5, 29.0], "elements": "O O Si O O O O Si O O O Si O O O Si O Si Si O O O O O O O Si O Si Si O O O Si O O Si O Si O Si O O O O Si O O Si O Si O O O O Si O O Si O O Si Si O O Si Si O Si Si O O O O Hf O O O O O O O O O Hf Hf O Hf Hf O O Hf O Hf O O O Hf O Hf Hf O O O O O O Hf Hf O O O Hf Hf O O Hf O Hf O O Hf O O O Hf O O O O Hf Hf O Hf O O O Hf O O O O Hf Hf Ac Al O Al O O Al O O Ac O O Al Al O Al O O O O", "tags": "10001001100001100100101100100110101011111001100111110011100001001111001122121112221222121112211211212121222122111212121122221221111222112111212111111111111111111111", "positions_angstrom": [[6.498, 9.026, 10.028], [10.329, 9.98, 5.607], [3.38, 1.358, 6.31], [6.757, 5.049, 8.504], [0.737, 9.418, 10.137], [6.169, 8.656, 5.806], [4.841, 9.188, 7.989], [3.994, 9.37, 12.044], [2.392, 9.267, 12.306], [3.032, 5.545, 5.382], [8.821, 7.913, 5.683], [7.364, 7.682, 6.35], [7.902, 3.769, 6.535], [8.807, 7.439, 10.16], [3.301, 2.236, 10.608], [0.332, 0.782, 6.425], [10.494, 8.426, 7.715], [4.239, 2.083, 9.292], [10.331, 9.633, 8.804], [9.469, 2.91, 8.531], [8.87, 4.798, 10.284], [4.723, 3.605, 9.131], [4.978, 6.023, 10.232], [5.46, 0.984, 9.425], [10.488, 4.592, 6.827], [1.016, 7.548, 5.416], [10.025, 3.744, 9.844], [3.54, 8.05, 6.044], [9.413, 3.357, 6.97], [5.456, 6.552, 11.7], [7.114, 3.882, 13.575], [0.295, 0.471, 8.029], [10.481, 2.801, 11.098], [10.304, 8.426, 6.085], [4.516, 7.783, 12.201], [1.853, 0.997, 5.989], [0.853, 9.521, 11.755], [5.091, 5.458, 12.86], [3.151, 3.026, 12.06], [9.781, 2.261, 16.694], [0.478, 2.003, 12.44], [9.912, 2.078, 6.103], [6.963, 6.157, 6.046], [6.344, 3.97, 11.061], [0.825, 4.597, 9.303], [3.625, 4.202, 6.148], [1.872, 6.428, 7.547], [4.706, 10.22, 13.166], [7.871, 8.483, 9.355], [4.051, 9.668, 10.469], [5.744, 4.668, 9.711], [0.215, 8.285, 12.519], [3.558, 1.579, 7.917], [3.666, 2.724, 5.458], [4.631, 2.909, 12.814], [5.245, 9.863, 9.408], [2.072, 2.054, 12.787], [4.324, 0.111, 5.843], [2.386, 6.914, 6.063], [5.187, 4.408, 6.515], [7.48, 7.823, 7.95], [8.555, 6.146, 11.13], [4.714, 9.126, 6.388], [2.556, 3.998, 7.371], [9.425, 6.013, 12.446], [8.103, 9.017, 15.416], [5.854, 3.986, 12.631], [10.317, 2.621, 13.803], [6.7, 4.818, 6.892], [1.29, 4.928, 7.783], [7.051, 6.578, 11.633], [8.774, 9.809, 9.179], [6.328, 5.549, 23.554], [1.078, 8.303, 21.793], [1.118, 0.202, 19.508], [1.07, 5.575, 21.602], [8.187, 3.87, 18.29], [8.225, 8.174, 14.054], [8.252, 0.131, 15.258], [4.582, 8.304, 21.782], [4.581, 0.329, 21.597], [6.329, 0.298, 23.549], [6.237, 1.716, 19.785], [2.826, 5.55, 23.548], [9.831, 9.422, 22.091], [8.077, 1.586, 23.186], [2.875, 4.373, 19.81], [8.077, 6.834, 23.184], [9.836, 8.25, 18.359], [2.193, 3.06, 16.005], [0.712, 6.727, 17.431], [4.578, 1.587, 23.18], [4.577, 3.053, 21.791], [4.498, 0.537, 19.435], [6.208, 4.422, 19.831], [9.828, 7.987, 23.618], [0.844, 4.024, 18.0], [8.04, 0.406, 19.518], [6.326, 7.99, 23.606], [4.56, 5.824, 19.455], [4.578, 6.839, 23.175], [9.193, 4.822, 15.627], [6.326, 2.74, 23.615], [9.879, 1.533, 19.286], [1.074, 3.05, 21.791], [9.825, 5.545, 23.554], [8.084, 8.299, 21.793], [6.205, 8.491, 18.151], [9.824, 4.169, 22.084], [9.825, 2.738, 23.611], [2.714, 6.837, 19.173], [9.871, 4.321, 19.985], [8.116, 5.6, 19.426], [2.825, 4.171, 22.084], [8.088, 9.258, 18.319], [2.832, 7.989, 23.605], [2.577, 7.799, 17.197], [9.832, 0.297, 23.563], [0.278, 3.432, 15.51], [9.927, 6.849, 19.811], [2.826, 2.739, 23.611], [2.831, 9.422, 22.08], [8.084, 0.324, 21.606], [4.579, 5.574, 21.598], [4.649, 7.133, 17.618], [1.076, 1.586, 23.183], [2.833, 0.298, 23.548], [2.888, 9.807, 20.03], [3.154, 6.204, 15.768], [6.206, 9.683, 19.915], [6.33, 2.975, 18.203], [6.328, 4.171, 22.085], [8.075, 3.046, 21.791], [1.075, 6.836, 23.182], [9.847, 9.624, 19.99], [7.462, 1.216, 17.779], [8.076, 5.574, 21.602], [1.044, 5.628, 19.423], [4.552, 4.544, 17.739], [4.658, 9.771, 17.886], [1.074, 0.328, 21.602], [2.45, 1.631, 19.019], [6.335, 9.422, 22.08], [2.865, 3.219, 17.889], [2.396, 6.529, 13.47], [7.428, 4.374, 15.222], [1.136, 9.255, 18.048], [4.753, 5.805, 16.406], [3.037, 9.0, 15.729], [7.02, 2.85, 16.047], [9.818, 3.135, 18.536], [6.283, 5.539, 15.763], [8.601, 6.539, 17.706], [4.687, 0.078, 15.463], [0.281, 6.642, 14.711], [6.597, 8.852, 16.114], [9.769, 6.478, 16.226], [8.206, 1.542, 16.24], [9.383, 8.344, 16.251], [9.654, 7.358, 13.5], [4.561, 1.945, 17.723], [0.19, 0.422, 12.232], [6.395, 6.892, 19.441], [2.579, 4.528, 12.218]]}, "structure_after_r2SCAN": {"cell_angstrom": [10.5, 10.5, 29.0], "elements": "O O Si O O O O Si O O O Si O O O Si O Si Si O O O O O O O Si O Si Si O O O Si O O Si O Si O Si O O O O Si O O Si O Si O O O O Si O O Si O O Si Si O O Si Si O Si Si O O O O Hf O O O O O O O O O Hf Hf O Hf Hf O O Hf O Hf O O O Hf O Hf Hf O O O O O O Hf Hf O O O Hf Hf O O Hf O Hf O O Hf O O O Hf O O O O Hf Hf O Hf O O O Hf O O O O Hf Hf Ac Al O Al O O Al O O Ac O O Al Al O Al O O O O", "tags": "10001001100001100100101100100110101011111001100111110011100001001111001122121112221222121112211211212121222122111212121122221221111222112111212111111111111111111111", "positions_angstrom": [[6.489, 9.044, 10.033], [10.329, 9.98, 5.607], [3.38, 1.358, 6.31], [6.757, 5.049, 8.504], [0.684, 9.309, 10.148], [6.169, 8.656, 5.806], [4.841, 9.188, 7.989], [3.91, 9.256, 12.0], [2.305, 9.123, 12.255], [3.032, 5.545, 5.382], [8.821, 7.913, 5.683], [7.364, 7.682, 6.35], [7.902, 3.769, 6.535], [8.781, 7.462, 10.158], [3.189, 2.212, 10.525], [0.332, 0.782, 6.425], [10.494, 8.426, 7.715], [4.219, 2.087, 9.286], [10.331, 9.633, 8.804], [9.469, 2.91, 8.531], [8.832, 4.803, 10.181], [4.723, 3.605, 9.131], [4.949, 5.987, 10.222], [5.422, 0.975, 9.467], [10.488, 4.592, 6.827], [1.016, 7.548, 5.416], [10.012, 3.754, 9.825], [3.54, 8.05, 6.044], [9.413, 3.357, 6.97], [5.425, 6.479, 11.7], [7.001, 3.627, 13.55], [0.295, 0.471, 8.029], [10.415, 2.793, 11.077], [10.304, 8.426, 6.085], [4.458, 7.692, 12.192], [1.853, 0.997, 5.989], [0.758, 9.431, 11.768], [5.088, 5.366, 12.842], [3.054, 2.983, 11.98], [9.463, 1.854, 16.591], [0.396, 1.938, 12.378], [9.912, 2.078, 6.103], [6.963, 6.157, 6.046], [6.35, 3.927, 11.034], [0.825, 4.599, 9.304], [3.625, 4.202, 6.148], [1.872, 6.428, 7.547], [4.571, 10.115, 13.146], [7.855, 8.507, 9.347], [4.003, 9.597, 10.439], [5.749, 4.656, 9.703], [0.08, 8.291, 12.656], [3.558, 1.579, 7.917], [3.666, 2.724, 5.458], [4.536, 2.839, 12.697], [5.22, 9.855, 9.418], [1.983, 2.011, 12.724], [4.324, 0.111, 5.843], [2.386, 6.914, 6.063], [5.187, 4.408, 6.515], [7.48, 7.823, 7.95], [8.526, 6.127, 11.057], [4.714, 9.126, 6.388], [2.556, 3.998, 7.371], [9.456, 5.945, 12.321], [7.782, 8.625, 15.354], [5.787, 3.874, 12.574], [10.184, 2.45, 13.755], [6.7, 4.818, 6.892], [1.29, 4.928, 7.783], [7.022, 6.525, 11.584], [8.769, 9.824, 9.158], [5.986, 5.026, 23.457], [0.736, 7.78, 21.696], [0.789, -0.3, 19.41], [0.727, 5.052, 21.505], [7.86, 3.4, 18.214], [7.966, 7.835, 13.974], [7.902, -0.268, 15.196], [4.24, 7.782, 21.685], [4.238, -0.193, 21.5], [5.986, -0.224, 23.452], [5.918, 1.197, 19.704], [2.483, 5.027, 23.451], [9.488, 8.9, 21.994], [7.734, 1.063, 23.09], [2.532, 3.86, 19.729], [7.734, 6.312, 23.087], [9.506, 7.781, 18.297], [1.929, 2.499, 15.984], [0.376, 6.254, 17.388], [4.236, 1.065, 23.083], [4.234, 2.53, 21.694], [4.165, 0.001, 19.345], [5.863, 3.901, 19.758], [9.485, 7.465, 23.522], [0.524, 3.545, 17.889], [7.7, -0.07, 19.418], [5.983, 7.467, 23.509], [4.221, 5.318, 19.373], [4.235, 6.317, 23.078], [8.932, 4.449, 15.613], [5.983, 2.217, 23.518], [9.55, 1.036, 19.166], [0.731, 2.528, 21.694], [9.483, 5.023, 23.457], [7.742, 7.777, 21.696], [5.88, 7.968, 18.057], [9.481, 3.647, 21.987], [9.482, 2.215, 23.514], [2.386, 6.325, 19.116], [9.556, 3.806, 19.886], [7.789, 5.124, 19.328], [2.482, 3.648, 21.987], [7.743, 8.775, 18.276], [2.489, 7.466, 23.508], [2.275, 7.309, 17.092], [9.489, -0.226, 23.466], [0.056, 3.084, 15.537], [9.582, 6.348, 19.742], [2.483, 2.216, 23.514], [2.488, 8.899, 21.983], [7.741, -0.199, 21.509], [4.237, 5.052, 21.501], [4.312, 6.617, 17.553], [0.734, 1.063, 23.086], [2.49, -0.225, 23.451], [2.546, 9.285, 19.943], [2.784, 5.675, 15.758], [5.85, 9.162, 19.821], [5.998, 2.491, 18.132], [5.986, 3.648, 21.988], [7.732, 2.524, 21.694], [0.732, 6.314, 23.086], [9.528, 9.13, 19.909], [7.156, 0.761, 17.683], [7.733, 5.051, 21.505], [0.705, 5.143, 19.324], [4.235, 4.023, 17.667], [4.29, 9.214, 17.809], [0.731, -0.195, 21.505], [2.141, 1.112, 18.956], [5.992, 8.9, 21.983], [2.561, 2.704, 17.84], [2.202, 6.455, 13.42], [7.17, 4.002, 15.229], [0.81, 8.783, 17.944], [4.403, 5.288, 16.34], [2.753, 8.405, 15.554], [6.701, 2.447, 15.981], [9.49, 2.645, 18.425], [5.969, 5.11, 15.767], [8.256, 6.109, 17.633], [4.389, -0.316, 15.448], [0.03, 6.399, 14.703], [6.287, 8.399, 16.048], [9.474, 6.101, 16.135], [7.89, 1.148, 16.149], [9.04, 7.953, 16.218], [9.508, 7.212, 13.481], [4.251, 1.419, 17.659], [0.118, 0.362, 12.156], [6.058, 6.376, 19.364], [2.507, 4.483, 12.131]]}, "run_times": ["melt and quench of 2 cells with the learned potential PET-MAD, 64 runs (164 atoms): 2,962 to 7,570 s each on 4 vCPUs (AMD EPYC).", "r²SCAN relaxation, 128 runs (164 atoms): 256 to 1,338 s each on 16 vCPUs (AMD EPYC, Intel Xeon).", "HSE06 single point, 4 runs (164 atoms): 573 to 1,251 s each on 16 vCPUs (AMD EPYC, Intel Xeon)."]}